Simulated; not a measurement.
{"formula": "Sr7W4O19", "space_group": "C2/m", "property": "dielectric response", "method": {"name": "r²SCAN perturbation theory, at 0 K", "program": "dft", "known_error": "In our tests against measurements, in r²SCAN, electronic permittivities under 5, in transition metals' compounds, were typically 10% off (4 crystals)."}, "notes": ["The indices and the reflectance, at normal incidence, hold well below the gap and above the vibrations, and the polarisability is by Clausius and Mossotti's relation. A single permittivity is a mean over directions, and the single index and the reflectance follow from the mean electronic permittivity. The principal indices are listed lowest first, and the birefringence is their spread.", "Tensors have x along a and y in the plane of a and b, and a Born tensor is that of the atom at its site's listed position, with a row for each direction of the field. An element's sites are numbered in the structure's order.", "The listed frequencies are harmonic, at Γ and transverse, with each degenerate set given once, and a negative one is imaginary. Stability away from Γ wasn't calculated.", "The values leave out spin–orbit coupling.", "The remaining notes are on the crystal's structure and ground state.", "In a wide-gap oxide of Ti, V, Nb, Ta, Mo or W, the gap in r²SCAN is typically 0 to 15% below the measured edge of absorption, by our tests."], "values": {"static_permittivity": null, "electronic_permittivity": 4.24, "ionic_permittivity": null, "refractive_index": 2.06, "principal_refractive_indices": [2.014, 2.07, 2.096], "birefringence": 0.082, "reflectance_below_the_gap": 0.12, "electronic_polarisability_Å3_per_formula_unit": 49.3, "static_permittivity_tensor": null, "electronic_permittivity_tensor": [[4.07, 0, 0.05], [0, 4.39, 0], [0.05, 0, 4.27]], "born_charges_e": [{"site": "Sr1", "mean": 2.44, "tensor": [[1.66, 0, 0.19], [0, 3.01, 0], [0.24, 0, 2.64]]}, {"site": "Sr2", "mean": 2.77, "tensor": [[2.92, 0, -0.5], [0, 2.78, 0], [-0.25, 0, 2.62]]}, {"site": "Sr3", "mean": 2.79, "tensor": [[3.21, 0, -0.09], [0, 2.59, 0], [-0.11, 0, 2.59]]}, {"site": "Sr4", "mean": 2.63, "tensor": [[2.18, 0, 0.4], [0, 2.42, 0], [0.09, 0, 3.31]]}, {"site": "W1", "mean": 6.64, "tensor": [[6.17, 0, 0.46], [0, 7.45, 0], [0.51, 0, 6.3]]}, {"site": "W2", "mean": 7.11, "tensor": [[6.39, 0, 0.06], [0, 7.67, 0], [0.23, 0, 7.27]]}, {"site": "O1", "mean": -2.81, "tensor": [[-1.76, 0, 0.67], [0, -1.62, 0], [1.44, 0, -5.05]]}, {"site": "O2", "mean": -2.46, "tensor": [[-2.27, 0, 0.67], [0, -1.77, 0], [1.14, 0, -3.34]]}, {"site": "O3", "mean": -2.24, "tensor": [[-1.78, 0, 0.88], [0, -1.66, 0], [0.37, 0, -3.29]]}, {"site": "O4", "mean": -2.31, "tensor": [[-1.72, 0, 0.94], [0, -1.47, 0], [0.39, 0, -3.75]]}, {"site": "O5", "mean": -2.82, "tensor": [[-2.92, 1.45, -0.54], [2.0, -3.73, 0.72], [-0.84, 0.8, -1.79]]}, {"site": "O6", "mean": -2.28, "tensor": [[-2.28, 1.09, -0.42], [0.78, -2.83, 0.42], [-0.24, 0.31, -1.74]]}, {"site": "O7", "mean": -2.28, "tensor": [[-2.32, -0.97, -0.67], [-0.72, -2.79, -0.64], [-0.52, -0.61, -1.73]]}], "infrared_active_frequencies_cm-1": [-37, 74, 75, 89, 96, 103, 104, 110, 114, 123, 128, 139, 143, 147, 156, 156, 166, 169, 195, 199, 241, 252, 264, 272, 297, 302, 325, 339, 346, 379, 424, 437, 457, 458, 469, 571, 592, 605, 634, 685, 699, 699, 730, 852, 887], "permittivity_that_each_adds": null, "other_optical_frequencies_cm-1": [35, 75, 81, 86, 94, 103, 107, 111, 113, 115, 125, 133, 147, 173, 173, 180, 196, 199, 212, 244, 255, 292, 303, 308, 315, 321, 354, 382, 403, 430, 441, 455, 471, 586, 592, 613, 689, 704, 707, 796, 843, 873], "highest_polar_longitudinal_frequency_cm-1": 888}, "structure": {"cell": {"a": 13.728, "b": 5.597, "c": 10.442, "beta": 98.17}, "sites": [["Sr", "2a", 0, 0, 0], ["Sr", "4i", 0.0829, 0, 0.6615], ["Sr", "4i", 0.2924, 0, 0.9125], ["Sr", "4i", 0.3604, 0, 0.5474], ["W", "4i", 0.1748, 0, 0.2825], ["W", "4i", 0.4638, 0, 0.1808], ["O", "2b", 0, 0.5, 0], ["O", "4i", 0.1007, 0, 0.4277], ["O", "4i", 0.1949, 0, 0.1118], ["O", "4i", 0.4535, 0, 0.3559], ["O", "8j", 0.0713, 0.2598, 0.2149], ["O", "8j", 0.1219, 0.2549, 0.8706], ["O", "8j", 0.2426, 0.2582, 0.6539]], "relaxed_in": "r²SCAN", "starting_structure": "a calculated one from the Materials Project"}, "ground_state": {"method": "r²SCAN", "program": "dft", "energy_above_hull_meV_per_atom": 4, "magnetic_order": "none"}, "notes_on_the_results": {"notes": ["The static permittivity is too unsure to count as a result. A vibration at Γ is imaginary, at 37i cm⁻¹, so in r²SCAN the crystal would distort, unless zero-point motion or heat holds it. The ions' response holds only at a minimum. Moving the atoms along the vibration at 37i cm⁻¹ would lower the space group to C2. From the electrons and the real vibrations alone, the static permittivity would be 66.1 along b, and from 19.3 to 32.3 in the plane of a and c, with a mean of 39.2.", "The lowest optical vibration's kinetic energy is 83% O and 16% Sr, and the highest one's 100% O.", "By site, the lowest vibration's kinetic energy is 58% O5 and 12% Sr4.", "The structure's symmetry forbids piezoelectricity."]}, "run_times": {"this_property": ["r²SCAN DFPT Γ-point phonons, permittivity and Born charges with their ground state (30 atoms, 30 k-points, further k-points of its own for the field's response): 1.7 min on 16 vCPUs (AMD EPYC)."]}}